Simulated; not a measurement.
{"formula": "ScZr3Sn2", "space_group": "P-4m2", "property": "magnetic ground state among collinear orders", "method": {"name": "r²SCAN", "program": "dft", "known_error": "On metals with no moment on V to Ni or in an f shell in our tests, it told rightly whether a magnet has a net moment or is an antiferromagnet in 4 of 7, gave moments to 7 of 18 that have no magnetic order, and made weak magnets' moments several times too large. Its competing phases and elements may have used any of our builds. Put on one zero, their energies agreed within 0.13 meV per atom in nine of ten, but about one magnetic run in fifty ended in another state."}, "notes": ["The moments are spins alone, and a site's is that within a sphere whose radius is about 0.4 of its atom's shortest bond.", "A label such as Zr1 counts that element's sites, in the structure's order.", "The values with spin–orbit coupling rest on a further run, with no atom moved and the spins started along c. All the others leave it out.", "r²SCAN can give a metal moments that are too large, or that the real one lacks, and can choose the wrong order."], "caution": "Some of these results are doubtful; see the notes after them.", "values": {"magnetic_order": "antiferromagnetic", "kind_of_order_is_decided_in_this_method": true, "net_moment_μB_per_formula_unit": 0.0, "site_moments_μB": {"Zr1": [0.61, -0.61]}, "with_spin_orbit": {"sizes_of_spin_moments_μB": {"Zr": {"from": 0.0, "to": 0.63}}}, "without_it_on_the_same_k_points": {"sizes_of_spin_moments_μB": {"Zr": {"from": 0.0, "to": 0.63}}}, "list_of_orders": [{"order": "the ground state's order (spins opposed in all of the Zr1–Zr1 pairs at 4.18 Å)", "energy_meV_per_magnetic_atom": -21}, {"order": "spins opposed in none of the Zr1–Zr1 pairs at 4.18 Å and all of the Sc–Sc pairs at 7.97 Å (0.4 μB on Sc)", "energy_meV_per_magnetic_atom": -1.8}, {"order": "spins opposed in half of the Zr1–Zr1 pairs at 4.18 Å", "energy_meV_per_magnetic_atom": -0.9}, {"order": "parallel spins (0.4 μB on Sc)", "energy_meV_per_magnetic_atom": 0}]}, "structure": {"cell": {"a": 4.175, "c": 7.967}, "sites": [["Sc", "1a", 0, 0, 0], ["Zr", "1b", 0.5, 0.5, 0], ["Zr", "2g", 0, 0.5, 0.3517], ["Sn", "2g", 0, 0.5, 0.7229]], "relaxed_in": "r²SCAN", "starting_structure": "a calculated one from the Alexandria database"}, "ground_state": {"method": "r²SCAN", "program": "dft", "energy_above_hull_meV_per_atom": 69}, "notes_on_the_results": {"notes": ["By their coarse meshes of k-points, the list's energies can be several meV off.", "Spins are opposed in all of the Zr1–Zr1 pairs at 4.18 Å and in none at 5.90 Å. The spins form alternating (111) layers, 2.8 Å apart.", "This is the lowest state found from 12 collinear starts. The list's distances and energies, per magnetic atom, are from rougher runs with fewer k-points, on the structure relaxed from parallel spins. With the full k-points, and relaxed only where that promised a gain, this state lies 20 meV per magnetic atom below parallel spins. Relaxing this order promised next to no gain, so its structure is the one to which the parallel start relaxed. The list leaves out the state without moments, which lies at +94. The atoms that count as magnetic here are 1/3 of the Zr."]}}